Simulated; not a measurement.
{"formula": "C14H14ClNO4", "space_group": "P-1", "property": "band gap", "method": {"name": "HSE06, without phonons or spin–orbit coupling, but for the values that name the coupling", "program": "dft", "known_error": ""}, "notes": ["Coordinates of k are in the reciprocal axes of the conventional cell."], "structure": {"cell": {"a": 7.342, "b": 9.619, "c": 9.588, "alpha": 76.16, "beta": 73.03, "gamma": 86.48}, "sites": [["C", "2i", 0.0183, 0.3962, 0.2825], ["C", "2i", 0.0741, 0.6317, 0.1194], ["C", "2i", 0.1168, 0.4834, 0.1453], ["C", "2i", 0.1164, 0.5485, 0.6108], ["C", "2i", 0.1453, 0.3986, 0.6497], ["C", "2i", 0.1656, 0.7235, 0.9791], ["C", "2i", 0.1814, 0.9526, 0.8155], ["C", "2i", 0.2168, 0.6452, 0.4667], ["C", "2i", 0.2506, 0.4273, 0.0325], ["C", "2i", 0.2753, 0.0298, 0.3817], ["C", "2i", 0.2776, 0.8886, 0.3395], ["C", "2i", 0.2955, 0.6653, 0.8723], ["C", "2i", 0.3395, 0.5183, 0.898], ["C", "2i", 0.3933, 0.2196, 0.9559], ["H", "2i", 0.0478, 0.283, 0.3055], ["H", "2i", 0.1193, 0.0572, 0.8224], ["H", "2i", 0.1363, 0.9096, 0.7347], ["H", "2i", 0.1316, 0.059, 0.4385], ["H", "2i", 0.1924, 0.8889, 0.2628], ["H", "2i", 0.337, 0.9618, 0.7795], ["H", "2i", 0.3297, 0.115, 0.2817], ["H", "2i", 0.3338, 0.2382, 0.8612], ["H", "2i", 0.3635, 0.0253, 0.4567], ["H", "2i", 0.366, 0.733, 0.7642], ["H", "2i", 0.3897, 0.1052, 0.0069], ["H", "2i", 0.4219, 0.8558, 0.2891], ["H", "2i", 0.4437, 0.4796, 0.8101], ["H", "2i", 0.461, 0.7392, 0.0818], ["O", "2i", 0.1156, 0.863, 0.9621], ["O", "2i", 0.1967, 0.783, 0.4767], ["O", "2i", 0.2768, 0.2843, 0.07], ["O", "2i", 0.3042, 0.6094, 0.3529], ["N", "2i", 0.0559, 0.3136, 0.7753], ["Cl", "2i", 0.3153, 0.3144, 0.5274]], "relaxed_in": "r²SCAN+rVV10", "starting_structure": "a measured one from the Crystallography Open Database"}, "values": {"band_gap_eV": 2.69, "gap_type": "indirect", "valence_top_at": "zone-boundary point k = (0.5, 0, 0.5)", "conduction_bottom_at": "Γ", "least_direct_gap_eV": 2.73, "least_direct_gap_at": "zone-boundary point k = (0.5, 0, 0)", "band_gap_with_spin_orbit_eV": 2.69}, "ground_state": {"method": "r²SCAN+rVV10", "program": "dft", "energy_above_hull_meV_per_atom": 268, "band_gap_eV": 1.98, "magnetic_order": "none"}, "notes_on_the_results": {"notes": ["Spin–orbit coupling doesn't change the gap in r²SCAN on this structure, and so is taken not to change HSE06's.", "The remaining notes are on the crystal's structure and ground state.", "Its volume ends 5% smaller than in the measured structure from which it began. The calculation leaves out thermal and zero-point expansion."]}, "run_times": {"this_property": ["HSE06 single point with band energies (68 atoms, 18 k-points, bands at 6 k-points): 55 s on 32 vCPUs (Intel Xeon).", "r²SCAN single point, 2 runs (68 atoms): 9 s (18 k-points) and 14 s (72 k-points) on 16 vCPUs.", "r²SCAN single point with band energies, 2 runs (68 atoms, 18 k-points): 26 s (bands at 67 k-points) and 51 s (bands at 77 k-points) on 16 vCPUs (Intel Xeon).", "r²SCAN+SOC single point with band energies (68 atoms, 18 k-points, with a search for the band edges over many further k-points): 51 s on 16 vCPUs (Intel Xeon).", "Together these used 70 vCPU-minutes.", "Of these, the runs added for a study of the band edges with spin–orbit coupling (methods run: r²SCAN, r²SCAN+SOC) used 40 vCPU-minutes.", "A calculation may also rest on runs that weren't added for it."]}}